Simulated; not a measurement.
{"formula": "BiGa2RuO8", "space_group": "Cmmm", "property": "magnetic ordering temperature, exchange couplings and magnons", "method": {"name": "r²SCAN linear response, with a classical Monte Carlo", "program": "The DFT code and UppASD 6.0.2", "known_error": "On insulators it came within a fifth of the measured ordering temperature for 10 of 16 in our first test, but within a quarter for only 3 of 11 in a second, where it gave 0.5 to 5 times the measured one."}, "notes": ["The spins are turned slightly, with all the electrons free to relax, and the energy is mapped on E = −Σ J e·e over pairs of unit vectors, so a positive J favours parallel spins.", "The magnons are from linear spin-wave theory without anisotropy.", "The response is on a k-mesh of 125 points, with 252 empty bands and a smearing of 0.05 eV.", "Moments on 4d and 5d elements, here Ru, often shrink when they're turned far, which this model leaves out. Of the insulators on which we first tested this response against measurement, only one had such spins.", "The Curie–Weiss temperature is much rougher than an ordering temperature, and can have the wrong sign where couplings compete.", "A coupling's neighbours are the number of such pairs that an atom of its first site has, on average.", "With the same couplings, quantum spins S would have mean-field and Curie–Weiss temperatures (S + 1)/S times as large as these classical ones.", "The values leave out spin–orbit coupling.", "The remaining notes are on the crystal's structure and ground state.", "The magnetic orders were compared without spin–orbit coupling, which is strong on Ru, and can change which is lowest.", "r²SCAN can choose the wrong magnetic order, or give one to a crystal that really has none."], "caution": "Some of these results are doubtful; see the notes after them.", "values": {"neel_temperature_K": 43, "mean_field_temperature_K": 67, "curie_weiss_temperature_K": -94, "model_keeps_the_order": true, "magnon_bandwidth_meV": 47, "fastest_magnon_speed_km_per_s": 21, "slowest_magnon_speed_km_per_s": 11, "mean_spins_with_what_they_induce_μB": {"Ru": 0.92}, "chief_couplings": [{"pair": "Ru–Ru", "distance_Å": 4.58, "neighbours": 4, "spins": "opposed", "J_meV": -4.35}, {"pair": "Ru–Ru", "distance_Å": 6.29, "neighbours": 2, "spins": "opposed", "J_meV": -1.54}, {"pair": "Ru–Ru", "distance_Å": 6.45, "neighbours": 2, "spins": "parallel", "J_meV": -1.92}]}, "structure": {"cell": {"a": 6.454, "b": 6.513, "c": 6.286}, "sites": [["Bi", "2a", 0, 0, 0], ["Ga", "4l", 0, 0.5, 0.2533], ["Ru", "2d", 0, 0, 0.5], ["O", "4g", 0.3192, 0, 0], ["O", "4h", 0.2939, 0, 0.5], ["O", "8n", 0, 0.2005, 0.2694]], "relaxed_in": "r²SCAN", "starting_structure": "a calculated one from the Alexandria database"}, "ground_state": {"method": "r²SCAN", "program": "dft", "energy_above_hull_meV_per_atom": 61, "magnetic_order": "antiferromagnetic"}, "notes_on_the_results": {"notes": ["In this calculation it is an insulator, with a gap of 0.38 eV. That is judged on a k-mesh, between whose points so narrow a gap may close.", "All of one atom's couplings add up to: Ru +17.4 meV. In such a sum each counts as positive where it favours this order. The model fades them out between 7 and 14 Å, and each sum is of the faded ones, though the chief couplings are given whole. In the model, parallel spins lie 21 meV per spin above this order, with the structure held.", "In the model this order is stable against every small turn, so no spiral, canting or other order lies lower.", "In our tests this response put near neighbours' couplings up to about 4 meV too far in favour of the order that it started from. With couplings as weak as these, that can decide whether the order is stable, and raise its temperature and its magnons' energies and speeds.", "The remaining notes are on the crystal's structure and ground state.", "Without a U, the gap in r²SCAN of a compound with moments on an open d shell can be several times too narrow."]}, "run_times": {"this_property": ["r²SCAN single point (24 atoms, 72 k-points, spin-polarised, light settings): 7 s on 16 vCPUs (AMD EPYC).", "r²SCAN single point with exchange couplings (24 atoms, 5×5×5 k-mesh, spin-polarised): 5.1 min on 16 vCPUs (AMD EPYC).", "UppASD, classical Heisenberg Monte Carlo temperature scan with the model's ground state and spin waves (2 spins and 80 couplings per cell, supercells of some thousands of spins): 30 s on 16 vCPUs (AMD EPYC).", "Together these used 91 vCPU-minutes."]}}